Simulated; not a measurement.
{"formula": "HgGeI2", "space_group": "R3m", "property": "orbital make-up of the electronic states", "method": {"name": "r²SCAN+rVV10, with Löwdin's projections of the states", "program": "our DFT code", "known_error": "In our tests on 61 crystals, our DFT code and VASP agreed within 0.05 eV on a centre and 1 point on a share nine times in ten, but another choice of orbitals often changes a share by 10 to 60% of itself, and typically moves a centre by 0.1 eV, or by 0.3 for an early metal's d and 0.7 for a metal's p."}, "notes": ["Our DFT code projects the states on free atoms' orbitals, made orthogonal by Löwdin's method, and our own script averages over energy, so counts and shares are approximate.", "A shell's centre is the mean energy of the middle 80% of its filled states, over all its element's atoms, and its marks are the means around their 10% and 90% points. Its count includes its share of the bonds, so a formally empty shell has one too.", "Energies are from the valence-band top, and states are counted down to −17 eV. A shell may have gaps between its marks, so its centre is a mean and needn't be a level. Weight in a distant band can pull a mark far out, and the centre too.", "The shares of the highest filled and the lowest empty state are means over any states that are degenerate with them. Those within 0.3 eV can differ, since a flatter band nearby can outweigh that state.", "The rest of the states lies in shells that aren't named, such as most elements' outer s, or in no orbital, as between the atoms. Most metals' empty p shells aren't projected on, so their neighbours' counts and shares take in part of that weight.", "These states are calculated without spin–orbit coupling, which would split Hg 5d and I 5p.", "The remaining notes are on the crystal's structure and ground state.", "The gap of a halide in r²SCAN+rVV10 is typically 25 to 35% too narrow, by our tests.", "With spin–orbit coupling a gap in r²SCAN+rVV10 is usually too narrow, so it needn't be nearer the real one than the gap without."], "caution": "The crystal's structure or ground state is in some doubt; see the notes after the results.", "values": {"filled_shells": {"Hg 5d": {"electrons_per_atom": 10.0, "centre_eV": -4.79, "lower_mark_eV": -4.9, "upper_mark_eV": -4.6}, "Ge 4s": {"electrons_per_atom": 2.0, "centre_eV": -6.86, "lower_mark_eV": -9.8, "upper_mark_eV": -0.8}, "Ge 4p": {"electrons_per_atom": 1.9, "centre_eV": null, "lower_mark_eV": null, "upper_mark_eV": -2.0}, "I 5p": {"electrons_per_atom": 5.1, "centre_eV": -2.52, "lower_mark_eV": -4.8, "upper_mark_eV": -0.9}}, "shares_within_0.3_eV_of_the_valence_band_top_percent": {"I 5p": 56, "Ge 4s": 16, "Ge 4p": 2, "the rest": 26}, "shares_within_0.3_eV_of_the_conduction_band_bottom_percent": {"Ge 4p": 70, "I 5p": 13, "the rest": 17}, "shares_of_the_highest_filled_state_percent": {"I 5p": 57, "Ge 4s": 19, "the rest": 24}, "shares_of_the_lowest_empty_state_percent": {"Ge 4p": 76, "I 5p": 7, "the rest": 17}}, "structure": {"cell": {"a": 4.159, "c": 28.67}, "sites": [["Hg", "3a", 0, 0, 0], ["Ge", "3a", 0, 0, 0.1669], ["I", "3a", 0, 0, 0.5624], ["I", "3a", 0, 0, 0.7715]], "relaxed_in": "r²SCAN+rVV10", "starting_structure": "a calculated one from the Alexandria database"}, "ground_state": {"method": "r²SCAN+rVV10", "program": "our DFT code", "energy_above_hull_meV_per_atom": 113, "magnetic_order": "none"}, "notes_on_the_results": {"notes": ["Part of Ge 4p lies far down, among the s bands, which pull its lower mark down to −11.7 eV, and can pull its centre too, which comes out at −4.17 eV, so neither is given as a value.", "The remaining notes are on the crystal's structure and ground state.", "The crystal's strongest bonds, judged by their lengths, formed layers before its relaxation, and now form a three-dimensional network."]}, "run_times": {"this_property": ["Our DFT code, r²SCAN+rVV10 single point with density of states (4 atoms, 7×7×7 k-mesh, 16×16×16 k-mesh for the density of states): 38 s on 16 vCPUs (Intel Xeon)."]}}